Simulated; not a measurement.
{"formula": "SiO2", "space_group": "P4_32_12", "property": "band gap under pressure", "method": {"name": "r²SCAN, from cells of slightly less and more volume with the shape and atoms relaxed, at 0 K", "program": "dft", "known_error": "In our tests of r²SCAN on nine mostly stiff crystals without moments, the gap's dE/d ln V was on average 1.0 eV from the measured one and its dE/dP 7 meV per GPa, though a soft crystal's error per GPa can be many times that."}, "notes": ["The remaining notes are on the crystal's structure and ground state.", "A real form can lie above another if it is made at high pressure or temperature. DFT can also misrank two forms, as r²SCAN puts rutile above anatase, and hcp Co above bcc.", "The gap in r²SCAN is typically 20 to 30% too narrow, by our tests."], "caution": "Some of these results are doubtful; see the notes after them.", "structure": {"cell": {"a": 7.527, "c": 8.645}, "sites": [["Si", "4a", 0.085, 0.085, 0], ["Si", "8b", 0.1194, 0.6749, 0.999], ["O", "8b", 0.0576, 0.3753, 0.404], ["O", "8b", 0.1191, 0.8836, 0.4521], ["O", "8b", 0.1359, 0.2057, 0.1469]], "relaxed_in": "r²SCAN", "starting_structure": "a measured one from the Crystallography Open Database"}, "values": {"gap_slope_with_pressure_meV_per_GPa": null, "gap_slope_with_log_volume_eV": null, "least_direct_gap_slope_with_log_volume_eV": null, "hydrostatic_bulk_modulus_GPa": null}, "ground_state": {"method": "r²SCAN", "program": "dft", "energy_above_hull_meV_per_atom": 11, "band_gap_eV": 6.36, "magnetic_order": "none"}, "notes_on_the_results": {"notes": ["Under pressure the structure rearranges, with atoms moving by up to 0.14 Å, so the numbers that follow may be far off, and don't count as results. With 2% less and more volume (steps of 0.02 in ln V), and the shape and atoms relaxed, the pressure changes by +0.40 and −0.21 GPa, which is a bulk modulus of 15.3 GPa. Each 1% of volume changes a by 0.00% and c by 1.00%. The r²SCAN gap changes by +12 meV when squeezed and by −5 meV when stretched, so dE/d ln V is −0.44 eV and dE/dP is 28.6 meV per GPa. The least direct gap changes by +23 meV when squeezed and by −25 meV when stretched, so its dE/d ln V is −1.21 eV and its dE/dP is 78.9 meV per GPa.", "Its elastic constants didn't settle whether the structure is mechanically stable, and these results are for it with its symmetry kept.", "The remaining notes are on the crystal's structure and ground state.", "The crystal lies 11 meV per atom above another structure of this formula, a measured one (COD 9005017) in space group P3_221."]}, "run_times": {"this_property": ["r²SCAN relaxation in a fixed cell, 7 runs (36 atoms, 5×5×5 k-mesh): from 46 s to 1.8 min (both of those: 5 steps) on 16 vCPUs (AMD EPYC), summing to 8.9 min.", "r²SCAN single point with band energies, 3 runs (36 atoms, 3×3×3 k-mesh, bands at 22 k-points): 13 to 21 s each on 16 vCPUs (AMD EPYC), summing to 54 s.", "Together these used 2.6 vCPU-hours."]}}